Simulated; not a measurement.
{"formula": "Cs3Dy2TmSe6", "space_group": "C2/m", "property": "band gap", "method": {"name": "HSE06, without phonons or spin–orbit coupling", "program": "our DFT code", "known_error": "In our tests on six semiconductors with 4f electrons in the core, HSE06's gap was narrower than the measured one, mostly an edge of absorption, by 0.35 eV on average and by up to 0.6."}, "notes": ["HSE06's band edges were sought on its k-mesh, at points where the ground state's bands lie at or near their edges, and where its own levels pointed to a narrower gap. So a place that symmetry doesn't fix is usually taken from those bands, and is only rough.", "Real 4f levels can lie within the gap, and absorb light below it.", "Coordinates of k are in the reciprocal axes of the conventional cell.", "The remaining notes are on the crystal's structure and ground state.", "Dy and Tm are calculated as trivalent, with their 4f electrons held in the core, so those moments and levels are left out. Their PAW files are pslibrary's, regenerated with an added f projector that was set by agreement with VASP.", "Tm's empty 4f level may really lie below the conduction band, and narrow the gap."], "structure": {"cell": {"a": 7.246, "b": 12.552, "c": 8.651, "beta": 106.21}, "sites": [["Cs", "2a", 0, 0, 0], ["Cs", "4g", 0, 0.3324, 0], ["Dy", "4h", 0, 0.1666, 0.5], ["Tm", "2d", 0, 0.5, 0.5], ["Se", "4i", 0.2319, 0, 0.6861], ["Se", "8j", 0.2269, 0.3349, 0.6856]], "relaxed_in": "r²SCAN+rVV10", "starting_structure": "a calculated one from the Alexandria database"}, "values": {"band_gap_eV": 2.56, "gap_type": "indirect", "valence_top_at": "Γ", "conduction_bottom_at": "zone-boundary point k = (0, 1, 0)", "least_direct_gap_eV": 3.05, "least_direct_gap_at": "near k = (0.51, 0.3, −0.45)"}, "ground_state": {"method": "r²SCAN+rVV10", "program": "our DFT code", "energy_above_hull_meV_per_atom": 2, "band_gap_eV": 2.09, "magnetic_order_without_4f_moments": "none"}, "run_times": {"this_property": ["Our DFT code, HSE06 single point with band energies (12 atoms, 30 k-points, bands at 4 k-points): 4.6 min on 16 vCPUs (Intel Xeon)."]}}